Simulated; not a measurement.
{"material": "amorphous Al₆₀La₃₄Ta₆ oxide", "family": "amorphous high-κ oxides", "design": {"base": "Al", "second": "Ta", "second_percent": 6, "third": "La", "third_percent": 34, "fourth": null, "fourth_percent": 0, "nitrogen": 0}, "nominal_atomic_percent": {"Al": 23.44, "La": 13.28, "O": 60.94, "Ta": 2.34}, "method": "The learned potential PET-MAD-S 1.6 cooled 6 melts of about 98 atoms (starting temperature 3400 to 3900 K) at 74 to 85 K/ps, with its pressure corrected to DFT's, to 45% of their starting temperature, and then to 300 K in a few ps. r²SCAN+rVV10 then relaxed each glass's atoms and volume at 0 K. Springs kept the hot anions from pairing. So fast a quench leaves more disorder than a real glass has, and the composition may really crystallise or unmix. VASP then calculated the cells in r²SCAN+rVV10 at one k-point, without spin. A cell counts as relaxed if no force is over 0.15 eV/Å. A learned potential proposes how the ions follow a strain or a field, and directions in which it slides are pinned. That can leave one cell's modulus a fifth too high. The moduli are Voigt's averages, an upper bound. Neighbours are counted within 1.32 times the cation's usual distance to its three nearest anions, and their means are over the cations. The mean bond length averages each kind of bond's median. The formation energy is from the elements' crystals and molecules, whose runs had their own cutoff and k-meshes, with no correction. The electrons' responses are plain r²SCAN's. The spectrum is of independent electrons on a finer mesh, with the empty bands raised by HSE06's shift. Tauc's line is fitted where α is 30,000 to 200,000 per cm, and no gap is given where it ends well below the cells' lowest transitions. The index is at 633 nm, from ε∞ in a finite field, with that spectrum's dispersion.", "check_against_measurements": {"summary": "Against measurements on dense films and bulk glasses of oxides and oxynitrides, this method's mean error, and its root-mean-square error in a change, were: density 1% low and 5% (45 cases); Young's modulus 18% low and 21% (29 cases); index 1% high and 3% (34 cases); dielectric constant κ 3% low and 37% (76 cases); Tauc gap 13% low and 23% (31 cases, and 1 with no value). Over amorphous materials of all sorts, they were 1% high and 2% for 50 bond lengths, and 1% high and 13% for 53 coordination numbers. No formation energy or thermal conductivity was compared.", "properties": {"density": {"bar": "met", "least_change_taken_as_resolved": "12%"}, "Young's modulus": {"bar": "missed, with an error in a change of 21% (23% among films), against a bar of 11% and 64% for predicting no change", "least_change_taken_as_resolved": "26%"}, "refractive index": {"bar": "missed, with an error in a change of 4.1% among films, against a bar of 3.5% and 19% for predicting no change", "least_change_taken_as_resolved": "7%"}, "dielectric constant κ": {"bar": "missed, with an error in a change of 37% (45% among films), against a bar of 15% and 90% for predicting no change", "least_change_taken_as_resolved": "57%"}, "Tauc gap": {"bar": "missed, with an error in a change of 23%, against a bar of 9% and 39% for predicting no change", "least_change_taken_as_resolved": "26%"}, "mean bond length": {"bar": "missed, with an error in a change of 2.7% among films, against a bar of 2% and 22% for predicting no change", "least_change_taken_as_resolved": "4%"}, "mean coordination number": {"bar": "missed, with an error in a change of 13% (15% among films), against a bar of 10% and 69% for predicting no change", "least_change_taken_as_resolved": "17%"}}}, "known_limit": "In the comparison with measurements, five of nine films with much La or Zr had a calculated κ of 1.6 to 1.8 times the measured one, though two of LaLuO₃ had a third too little. So a rise in κ that comes from adding either may not be real.", "density_g_per_cm3": {"mean": 4.8, "standard_error": 0.036, "cells": 6}, "youngs_modulus_gpa": {"mean": 100.542, "standard_error": 3.761, "cells": 6}, "refractive_index": {"mean": 1.847, "standard_error": 0.01, "cells": 4}, "static_dielectric_constant": {"mean": 14.667, "standard_error": 0.656, "cells": 4}, "tauc_gap_ev": {"mean": 5.717, "standard_error": 0.035, "cells": 4}, "mean_coordination": {"mean": 5.361, "standard_error": 0.053, "cells": 6}, "mean_bond_length_angstrom": {"mean": 2.128, "standard_error": 0.009, "cells": 6}, "formation_energy_ev_per_atom": {"mean": -3.42, "standard_error": 0.007, "cells": 6}, "reuss_lower_bound_on_youngs_modulus_gpa": 81.127, "neighbours": {"Al": {"O": {"number": 4.268, "median_distance_angstrom": 1.777}}, "La": {"O": {"number": 7.269, "median_distance_angstrom": 2.514}}, "O": {"Al": {"number": 1.641, "median_distance_angstrom": 1.777}, "La": {"number": 1.579, "median_distance_angstrom": 2.514}, "Ta": {"number": 0.214, "median_distance_angstrom": 1.973}}, "Ta": {"O": {"number": 5.5, "median_distance_angstrom": 1.973}}}, "spectrum": {"note": "Near and below the gap it includes the defect states that so fast a quench leaves.", "photon_energy_ev": [4.7, 5.2, 5.7, 6.2, 6.7, 7.2, 7.7, 8.2, 8.7], "epsilon_2": [0.0, 0.002, 0.032, 0.315, 1.168, 2.139, 2.56, 2.854, 3.182]}, "notes_on_the_results": {"remarks": ["HSE06's highest filled and lowest empty levels at Γ, which may be a defect's, lie 5.23, 4.96, 5.57, 5.43 eV apart in the cells. It puts the six levels on each side of the gap 1.20 eV further apart, on average, than r²SCAN does.", "Tauc's line is fitted to the cells' mean r²SCAN spectrum of independent electrons, raised by that much, where α is 30,000 to 200,000 cm⁻¹. α first reaches 10,000 cm⁻¹ at 5.85 eV and 100,000 cm⁻¹ at 6.50 eV.", "The cells' own indices are 1.821, 1.848, 1.853, 1.867, and those cells' mean density is 4.806 g/cm³."]}, "run_times": ["melt and quench on the learned potential PET-MAD-S 1.6 (with VASP's single points, to correct its pressure), 6 runs (97 to 103 atoms): 4,574 to 7,200 s each on 4 vCPUs (AMD EPYC).", "r²SCAN+rVV10 relaxation in VASP, 6 runs (97 to 103 atoms): 240 to 1,425 s each on 16 vCPUs (AMD EPYC, Intel Xeon).", "r²SCAN response to a field in VASP, 4 runs (97 to 98 atoms): 1,401 to 4,226 s each on 16 vCPUs (AMD EPYC, Intel Xeon).", "r²SCAN+rVV10 force constants in VASP, 4 runs (97 to 98 atoms): 694 to 1,811 s each on 16 vCPUs (AMD EPYC).", "r²SCAN+rVV10 elastic constants in VASP, 6 runs (97 to 103 atoms): 950 to 2,635 s each on 16 vCPUs (AMD EPYC, Intel Xeon).", "HSE06 levels in VASP, 4 runs (97 to 98 atoms): 152 to 279 s each on 16 vCPUs (AMD EPYC, Intel Xeon).", "r²SCAN optical spectrum in VASP, 4 runs (97 to 98 atoms): 542 to 1,308 s each on 16 vCPUs (AMD EPYC, Intel Xeon)."]}